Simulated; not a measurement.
{"formula": "Cs2TiF7", "space_group": "C2/c", "property": "band gap", "method": {"name": "HSE06, without phonons or spin–orbit coupling", "program": "dft", "known_error": "We have no test on such magnets, and in our tests on 44 magnetic insulators of 3d metals HSE06 missed the measured gap by 0.7 eV on average."}, "notes": ["Coordinates of k are in the reciprocal axes of the conventional cell.", "The remaining notes are on the crystal's structure and ground state.", "r²SCAN can choose the wrong magnetic order, or give one to a crystal that really has none."], "caution": "The crystal's structure or ground state is in some doubt; see the notes after the results.", "structure": {"cell": {"a": 14.864, "b": 6.286, "c": 10.511, "beta": 131.83}, "sites": [["Cs", "8f", 0.1699, 0.0242, 0.0829], ["Ti", "4e", 0, 0.5073, 0.25], ["F", "4e", 0, 0.1888, 0.25], ["F", "8f", 0.0646, 0.2641, 0.7167], ["F", "8f", 0.0773, 0.3638, 0.1733], ["F", "8f", 0.1466, 0.4888, 0.4754]], "relaxed_in": "r²SCAN", "starting_structure": "a calculated one from the Alexandria database"}, "values": {"band_gap_eV": 2.01, "gap_type": "direct", "valence_top_at": "zone-boundary point k = (1, 0, 0)", "conduction_bottom_at": "zone-boundary point k = (1, 0, 0)", "least_direct_gap_eV": 2.01, "sizes_of_the_largest_moments_within_atomic_spheres_μB": {"F": 0.5}}, "ground_state": {"method": "r²SCAN", "program": "dft", "energy_above_hull_meV_per_atom": 91, "band_gap_eV": 1.06, "magnetic_order": "ferromagnetic", "kind_of_order_is_decided_in_this_method": false}, "notes_on_the_results": {"notes": ["Both edges belong to the minority spin.", "The remaining notes are on the crystal's structure and ground state.", "The magnetic order is undecided, since the lowest states are too close to rank with confidence."]}, "run_times": {"this_property": ["HSE06 single point with band energies (20 atoms, 24 k-points, bands at 3 k-points, spin-polarised): 59 s on 16 vCPUs (Intel Xeon)."]}}